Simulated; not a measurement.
{"formula": "La2Ni3ZnAs4", "space_group": "P-4m2", "property": "plasma frequency and Fermi velocity", "method": {"name": "r²SCAN", "program": "The DFT code and BoltzTraP2 26.3.1", "known_error": "In our tests on 28 metals, its plasma frequencies missed the measured ones by 13% in the median and were mostly too high, most of all in the magnets Fe and FeSn, at 1.7 and 2.6 times the measured."}, "notes": ["BoltzTraP2 interpolated the bands from 752 irreducible k-points. The sums over the Fermi surface are at 300 K, without spin–orbit coupling. The plasma frequency is Drude's, unscreened. All electrons are taken to have one mean free path λ, which isn't calculated. Correlations that make electrons heavier are left out."], "structure": {"cell": {"a": 4.286, "c": 9.611}, "sites": [["La", "2g", 0, 0.5, 0.2558], ["Ni", "1a", 0, 0, 0], ["Ni", "2g", 0, 0.5, 0.6096], ["Zn", "1b", 0.5, 0.5, 0], ["As", "1c", 0.5, 0.5, 0.5], ["As", "1d", 0, 0, 0.5], ["As", "2g", 0, 0.5, 0.8614]], "relaxed_in": "r²SCAN", "starting_structure": "a calculated one from the Alexandria database"}, "values": {"plasma_frequency_eV": 3.0, "rms_fermi_velocity_1e5_m_per_s": 3.83, "resistivity_times_mean_free_path_1e-16_ohm_m2": 23.3, "lowest_plasma_frequency_eV": 2.41, "highest_plasma_frequency_eV": 3.26, "resistivity_times_mean_free_path_along_best_axis_1e-16_ohm_m2": 20.3, "resistivity_times_mean_free_path_along_worst_axis_1e-16_ohm_m2": 33.2}, "ground_state": {"method": "r²SCAN", "program": "dft", "energy_above_hull_meV_per_atom": 53, "magnetic_order": "none"}, "notes_on_the_results": {"notes": ["The plasma frequency is 3.26 eV in the ab plane and 2.41 along c, with a root mean square of 3.00. On their own k-mesh, these sums have 0.41 states per eV and atom at the Fermi level.", "The resistivity times λ is 20.3 × 10⁻¹⁶ Ω m² in the ab plane and 33.2 along c, with a harmonic mean of 23.3."]}, "run_times": {"this_property": ["r²SCAN single point with band energies (10 atoms, 256 k-points, bands at 56 k-points): 31 s on 4 vCPUs (AMD EPYC).", "r²SCAN single point with band energies, 6 runs (10 atoms, 256 k-points): from 14 s (bands at 126 k-points) to 35 s (bands at 320 k-points) on 16 vCPUs (AMD EPYC), summing to 2.8 min.", "BoltzTraP2, band interpolation and Boltzmann transport, 4 runs (10 atoms, 5 bands): from 4 s (56 irreducible k-points) to 9 s (752 irreducible k-points) on 4 vCPUs (AMD EPYC), summing to 23 s.", "Together these used 48 vCPU-minutes."]}}